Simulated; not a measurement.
{"series": "Core levels after a step on bare Ru(0001): ZnEt₂ loses one Et after another, the first as it arrives from the gas", "what_changes": "the number of ligands already lost", "about": "These values are gathered from the members' own records, and the series may have further members that aren't given here. A pair of members is compared in the methods that have both. The methods disagree on it if two put it in opposite orders, each by more than any stated margin, and it's otherwise too close to tell if one is within that margin. Signs are counted likewise. A percentage is null where the mean size is within the margin. Agreement between methods doesn't show that they're right.", "quantities": [{"quantity": "Zn 2p3/2 binding energy from the Fermi level, in eV", "methods_and_checks": ["Plane-wave PAW DFT in VASP 6.6.1, as the difference of total energies with and without a core hole, corrected on a surface for the hole's periodic images. Each functional takes the same structure, which r²SCAN+rVV10 in our DFT code relaxed, mostly from a learned potential's proposal. Each element's binding energies are tied to one measured line, so the functionals' agreement on their size shows little, and it's their changes between members that test them. The runs have a frozen core, and on our test molecules r²SCAN's 2p shifts of Al, Si, P and S were on average 6 to 7% larger than all-electron PySCF's, by up to 0.6 eV, and some metals' were off by as large a share or more. A small shift whose initial- and final-state parts nearly cancel can be off by a larger one. A member with unlike atoms of an element gives the sort that its note names. Unless the quantity names an element, that atom can be of another element from one member to the next, as the one that binds comes first. Outside metals each face has its own zero, its vacuum level, so a change of binding energy between faces includes that of their potentials, and spectra wouldn't show it as it stands. Members can differ in their site and coverage, and their own records have the known errors."], "members": [{"member": "0", "note": "2p3/2 of Zn in C2H5Zn, bonded to C, and to 3 Ru of the surface; its sort is unchecked against measurements", "r²SCAN": 1020.84, "RPBE": 1020.87, "PBEsol": 1020.85}, {"member": "1", "note": "2p3/2 of Zn, bonded to 3 Ru of the surface; its sort is unchecked against measurements", "r²SCAN": 1021.19, "RPBE": 1021.23, "PBEsol": 1021.22}], "agreement": {"margin": 0.1, "all methods": {"on_each_member's_sign": {"agree": 2, "disagree": 0}, "on_each_pair's_order": {"agree": 1, "disagree": 0}}, "RPBE against r²SCAN": {"on_each_member's_sign": {"agree": 2, "disagree": 0}, "on_each_pair's_order": {"agree": 1, "disagree": 0}, "mean_difference": 0.035, "mean_absolute_difference_as_percent_of_the_mean_size": 0.0, "mean_absolute_difference_in_changes_between_members_as_percent_of_their_mean_size": 2.9}, "PBEsol against r²SCAN": {"on_each_member's_sign": {"agree": 2, "disagree": 0}, "on_each_pair's_order": {"agree": 1, "disagree": 0}, "mean_difference": 0.02, "mean_absolute_difference_as_percent_of_the_mean_size": 0.0, "mean_absolute_difference_in_changes_between_members_as_percent_of_their_mean_size": 5.7}}}, {"quantity": "C 1s binding energy from the Fermi level, in eV", "methods_and_checks": ["Plane-wave PAW DFT in VASP 6.6.1, as the difference of total energies with and without a core hole, corrected on a surface for the hole's periodic images. Each functional takes the same structure, which r²SCAN+rVV10 in our DFT code relaxed, mostly from a learned potential's proposal. Each element's binding energies are tied to one measured line, so the functionals' agreement on their size shows little, and it's their changes between members that test them. The runs have a frozen core, and on our test molecules r²SCAN's 2p shifts of Al, Si, P and S were on average 6 to 7% larger than all-electron PySCF's, by up to 0.6 eV, and some metals' were off by as large a share or more. A small shift whose initial- and final-state parts nearly cancel can be off by a larger one. A member with unlike atoms of an element gives the sort that its note names. Unless the quantity names an element, that atom can be of another element from one member to the next, as the one that binds comes first. Outside metals each face has its own zero, its vacuum level, so a change of binding energy between faces includes that of their potentials, and spectra wouldn't show it as it stands. Members can differ in their site and coverage, and their own records have the known errors."], "members": [{"member": "0", "note": "1s of C in C2H5, bonded to 2 H and C, and to 3 Ru of the surface; its sort is unchecked against measurements", "r²SCAN": 284.36, "RPBE": 284.43, "PBEsol": 284.53}, {"member": "1", "note": "1s of C in C2H5, bonded to 2 H and C, and to 3 Ru of the surface; its sort is unchecked against measurements", "r²SCAN": 284.43, "RPBE": 284.48, "PBEsol": 284.58}], "agreement": {"margin": 0.1, "all methods": {"on_each_member's_sign": {"agree": 2, "disagree": 0}, "on_each_pair's_order": {"agree": 0, "disagree": 0, "too_close_to_tell": 1}}, "RPBE against r²SCAN": {"on_each_member's_sign": {"agree": 2, "disagree": 0}, "on_each_pair's_order": {"agree": 0, "disagree": 0, "too_close_to_tell": 1}, "mean_difference": 0.06, "mean_absolute_difference_as_percent_of_the_mean_size": 0.0, "mean_absolute_difference_in_changes_between_members_as_percent_of_their_mean_size": null}, "PBEsol against r²SCAN": {"on_each_member's_sign": {"agree": 2, "disagree": 0}, "on_each_pair's_order": {"agree": 0, "disagree": 0, "too_close_to_tell": 1}, "mean_difference": 0.16, "mean_absolute_difference_as_percent_of_the_mean_size": 0.1, "mean_absolute_difference_in_changes_between_members_as_percent_of_their_mean_size": null}}}, {"quantity": "shift from the substrate's own line, of a surface atom that the species has changed, in eV", "methods_and_checks": ["Plane-wave PAW DFT in VASP 6.6.1, as the difference of total energies with and without a core hole, corrected on a surface for the hole's periodic images. Each functional takes the same structure, which r²SCAN+rVV10 in our DFT code relaxed, mostly from a learned potential's proposal. Each element's binding energies are tied to one measured line, so the functionals' agreement on their size shows little, and it's their changes between members that test them. The runs have a frozen core, and on our test molecules r²SCAN's 2p shifts of Al, Si, P and S were on average 6 to 7% larger than all-electron PySCF's, by up to 0.6 eV, and some metals' were off by as large a share or more. A small shift whose initial- and final-state parts nearly cancel can be off by a larger one. A member with unlike atoms of an element gives the sort that its note names. Unless the quantity names an element, that atom can be of another element from one member to the next, as the one that binds comes first. Outside metals each face has its own zero, its vacuum level, so a change of binding energy between faces includes that of their potentials, and spectra wouldn't show it as it stands. Members can differ in their site and coverage, and their own records have the known errors."], "members": [{"member": "0", "note": "3d5/2 of surface Ru bonded to 9 Ru, and to C of the species; its sort is unchecked against measurements", "r²SCAN": -0.22, "RPBE": -0.21, "PBEsol": -0.2}, {"member": "1", "note": "3d5/2 of surface Ru bonded to 9 Ru, and to C of the species; its sort is unchecked against measurements", "r²SCAN": -0.22, "RPBE": -0.21, "PBEsol": -0.2}], "agreement": {"margin": 0.1, "all methods": {"on_each_member's_sign": {"agree": 2, "disagree": 0}, "on_each_pair's_order": {"agree": 0, "disagree": 0, "too_close_to_tell": 1}}, "RPBE against r²SCAN": {"on_each_member's_sign": {"agree": 2, "disagree": 0}, "on_each_pair's_order": {"agree": 0, "disagree": 0, "too_close_to_tell": 1}, "mean_difference": 0.01, "mean_absolute_difference_as_percent_of_the_mean_size": 4.5, "mean_absolute_difference_in_changes_between_members_as_percent_of_their_mean_size": null}, "PBEsol against r²SCAN": {"on_each_member's_sign": {"agree": 2, "disagree": 0}, "on_each_pair's_order": {"agree": 0, "disagree": 0, "too_close_to_tell": 1}, "mean_difference": 0.02, "mean_absolute_difference_as_percent_of_the_mean_size": 9.1, "mean_absolute_difference_in_changes_between_members_as_percent_of_their_mean_size": null}}}]}